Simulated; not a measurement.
{"formula": "LiTaO2", "space_group": "P6_3/mmc", "property": "point defect", "of": {"defect": "S on O's site"}, "method": {"name": "HSE06 supercell at one k-point, with the atoms held where r²SCAN left them after a search in PBEsol, and corrected for its size", "program": "VASP 6.6.1, with our DFT code for the band gap and the permittivities, and pydefect 0.10.1 for the correction", "known_error": "This sort of defect wasn't checked systematically, but donors' levels deeper than 0.1 eV were 0.3 eV from measured ones on average, and anion vacancies' 0.5 eV."}, "notes": ["Charges from +2 to −2 were calculated, in a supercell of 96 atoms whose images lie 10.0 Å apart. There, at one mean-value k-point, away from Γ, VASP relaxed 15 defect structures with PBEsol, and then, with r²SCAN, the best at each charge that the defect held. A relaxation stops, often at its first step in the second functional, once it is predicted to gain under 4 meV more in the first or 8 meV in the second, and that gain is counted. One that runs out of steps may have up to 50 meV left. The size correction (after Kumagai and Oba) uses a static permittivity of 8.7 to 16.7 by axis.", "An electron that might trap itself beside it wasn't sought.", "The remaining notes are on the crystal's structure and ground state.", "The gap in r²SCAN is typically 20 to 30% too narrow, by our tests.", "With spin–orbit coupling a gap in r²SCAN is usually too narrow, so it needn't be nearer the real one than the gap without."], "caution": "Some of these results are doubtful; see the notes after them.", "values": {"stable_charges": null, "transition_levels": null}, "structure": {"cell": {"a": 2.891, "c": 10.48}, "sites": [["Li", "2a", 0, 0, 0], ["Ta", "2c", "1/3", "2/3", 0.25], ["O", "4f", "1/3", "2/3", 0.6227]], "relaxed_in": "r²SCAN", "starting_structure": "a calculated one from the Alexandria database"}, "ground_state": {"method": "r²SCAN", "program": "our DFT code", "energy_above_hull_meV_per_atom": 0, "magnetic_order": "none"}, "notes_on_the_results": {"notes": ["VASP then ran HSE06 on three of the defect's structures and on the perfect cell, with the atoms held. Those are the states that were stable in r²SCAN or might become so, and the hybrid hasn't tested any other charge. The valence-band top is the perfect cell's highest level, moved by r²SCAN's step from its k-point to the true top, and the gap of 2.7 eV is HSE06's by our DFT code. These values leave out spin–orbit coupling, which narrows the ground state's gap by 0.22 eV.", "Its levels in HSE06 aren't settled, since not every run finished soundly.", "Counting from the valence-band top, the study from r²SCAN's energies, in the same gap, has no level in the gap.", "These further numbers aren't settled. By HSE06's own states, at 0 and −1, the charge is 0 throughout the gap."]}, "run_times": {"this_property": ["Our DFT code, r²SCAN single point (8 atoms, 192 k-points): 3 s on 4 vCPUs (Intel Xeon 6975P-C).", "Our DFT code, HSE06 single point with band energies (8 atoms, 192 k-points, bands at 3 k-points): 24 s on 16 vCPUs (AMD EPYC).", "Our DFT code, r²SCAN single point with band energies (8 atoms, 300 k-points, bands at 4 k-points): 6 s on 4 vCPUs (AMD EPYC).", "Our DFT code, r²SCAN DFPT Γ-point phonons, permittivity and Born charges with their ground state (8 atoms, 243 k-points, further k-points of its own for the field's response): 12 s on 16 vCPUs (AMD EPYC).", "pydefect, finite-size charge corrections, 21 runs: 2 to 4 s each on 4 vCPUs, summing to 54 s.", "Its runs, timed or not, include those on the perfect crystal, and the semilocal search for the defect's structures."]}}